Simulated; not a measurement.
{"formula": "AcInBi2", "space_group": "P4/mmm", "property": "relaxed structure and formation energy", "method": {"name": "r²SCAN+rVV10", "program": "our DFT code", "known_error": "On compounds with a large volume per atom in our tests, it missed measured formation enthalpies by 0.06 eV per atom and volumes by 1.7% on average."}, "notes": ["A learned potential took the relaxation's first steps, and DFT finished it. No distortion of lower symmetry was looked for, except any that an order of spins or orbitals brings, so the crystal may be unstable against one.", "The values with spin–orbit coupling rest on a further run, with no atom moved. All the others leave it out. In our tests on six compounds, our DFT code and VASP differed by 0.01 eV per atom on average in the coupling's effect on the formation energy.", "The hull is built from a list of measured and predicted phases of these elements, in the same method. Most of those were relaxed by a learned potential and then loosely by DFT, which in a few left the potential's cell as it was.", "Without spin–orbit coupling, which lowers free atoms of Tl, Pb, Bi and Po, the cohesive energy is too high.", "The states at the Fermi level are averaged over about 0.1 eV.", "The formation energy is relative to fcc Ac, fcc In and rhombohedral Bi.", "Our list of phases has no other structure of this formula, so none was compared.", "Actinium has no stable isotope, so this crystal is radioactive."], "structure": {"cell": {"a": 5.168, "c": 4.721}, "sites": [["Ac", "1a", 0, 0, 0], ["In", "1c", 0.5, 0.5, 0], ["Bi", "2e", 0, 0.5, 0.5]], "relaxed_in": "r²SCAN+rVV10", "before_relaxation": {"source": "a calculated one from the Alexandria database", "space_group": "P4/mmm", "cell": {"a": 5.142, "c": 4.877}, "sites": [["Ac", "1a", 0, 0, 0], ["In", "1c", 0.5, 0.5, 0], ["Bi", "2e", 0, 0.5, 0.5]]}}, "values": {"formation_energy_eV_per_atom": -0.614, "energy_above_hull_meV_per_atom": 51, "cohesive_energy_eV_per_atom": 3.51, "band_gap_eV": 0.0, "states_at_fermi_level_per_eV_per_atom": 0.5, "unenhanced_sommerfeld_coefficient_mJ_per_K2_per_mol_of_atoms": 1.19, "density_g_per_cm3": 10.01, "volume_Å3_per_atom": 31.52, "magnetic_order": "none", "formation_energy_with_spin_orbit_eV_per_atom": -0.632, "band_gap_with_spin_orbit_eV": 0.0, "states_at_fermi_level_with_spin_orbit_per_eV_per_atom": 0.46, "dimensions_of_bonding": 3, "is_polar": false, "nearest_neighbours_Å": {"Ac–Bi": 3.5, "In–Bi": 3.5}, "neighbours": {"Ac": "8 Bi at 3.50 Å and 4 In at 3.65 Å [cuboctahedron]", "In": "8 Bi at 3.50 Å and 4 Ac at 3.65 Å", "Bi": "4 Ac at 3.50 Å, 4 In at 3.50 Å and 4 Bi at 3.65 Å [cuboctahedron]"}, "lowest_mixture_of_other_formulas": [{"formula": "AcBi", "space_group": "Fm-3m", "share_of_atoms": 0.5, "formation_energy_eV_per_atom": -1.29, "structure_is_by_analogy": true}, {"formula": "InBi", "space_group": "F-43m", "share_of_atoms": 0.5, "formation_energy_eV_per_atom": -0.04, "structure_is_from": "the Materials Project"}], "energy_above_that_mixture_meV_per_atom": 51}, "notes_on_the_results": {"notes": ["The InBi in the mixture lies 13 meV per atom below a measured form, which is in space group P4/nmm (COD 9008957).", "No moments survive from a start with parallel spins."]}, "run_times": {"relaxation_and_ground_state": ["The learned potential PET-MAD, first guess at the structure, which DFT may not use (4 atoms): 14 s on 4 vCPUs (AMD EPYC).", "Our DFT code, r²SCAN+rVV10 single point, 3 runs (4 atoms): from 14 s (250 k-points, light settings) to 29 s (250 k-points, spin-polarised, light settings) on 4 vCPUs (Intel Xeon), summing to 67 s.", "Our DFT code, r²SCAN+rVV10 relaxation (4 atoms, 288 k-points, 5 steps): 59 s on 4 vCPUs (Intel Xeon).", "Our DFT code, r²SCAN+rVV10 relaxation (4 atoms, 1,620 k-points, 4 steps): 36 s on 16 vCPUs (Intel Xeon).", "Our DFT code, r²SCAN+rVV10 single point with band energies (4 atoms, 360 k-points, bands at 165 k-points): 44 s on 4 vCPUs (Intel Xeon).", "Our DFT code, r²SCAN+rVV10 single point with density of states (4 atoms, 1,452 k-points): 65 s on 4 vCPUs (Intel Xeon).", "Our DFT code, r²SCAN+rVV10+SOC single point with density of states (4 atoms, 1,452 k-points): 96 s on 16 vCPUs (Intel Xeon).", "Together these used 52 vCPU-minutes."]}}